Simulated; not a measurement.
{"formula": "Li2AgVCl6", "space_group": "R3", "property": "band gap", "method": {"name": "HSE06, without phonons or spin–orbit coupling", "program": "dft", "known_error": "In our tests on 44 magnetic insulators of 3d metals, HSE06 missed the measured gap, mostly an edge of absorption, by 0.7 eV on average, and was usually too wide."}, "notes": ["Excitations within a partly filled d shell can absorb light far below this gap.", "The remaining notes are on the crystal's structure and ground state.", "r²SCAN+U can choose the wrong magnetic order, or give one to a crystal that really has none."], "caution": "Some of these results are doubtful; see the notes after them.", "structure": {"cell": {"a": 6.381, "c": 17.503}, "sites": [["Li", "3a", 0, 0, 0], ["Li", "3a", 0, 0, 0.4853], ["Ag", "3a", 0, 0, 0.194], ["V", "3a", 0, 0, 0.6789], ["Cl", "9b", 0.0077, 0.3215, 0.7519], ["Cl", "9b", 0.0225, 0.7135, 0.5944]], "relaxed_in": "r²SCAN+U (U = 1 eV on V)", "starting_structure": "a calculated one from the Alexandria database"}, "values": {"band_gap_eV": 2.64, "gap_type": "direct", "valence_top_at": "Γ", "conduction_bottom_at": "Γ", "least_direct_gap_eV": 2.64, "sizes_of_the_largest_moments_within_atomic_spheres_μB": {"V": 1.76}}, "ground_state": {"method": "r²SCAN+U", "program": "dft", "energy_above_hull_meV_per_atom": 18, "band_gap_eV": 1.22, "magnetic_order": "ferromagnetic", "kind_of_order_is_decided_in_this_method": false}, "notes_on_the_results": {"notes": ["Those differ slightly, which adds to the error of any difference between the runs, and can by itself fail a check.", "Both edges belong to the majority spin.", "HSE06's state is the lower of two that were found with the d or f orbitals filled differently, by 72 meV per atom.", "The remaining notes are on the crystal's structure and ground state.", "The magnetic order is undecided, since the lowest states are too close to rank with confidence.", "The gap depends on the order: in r²SCAN+U and on the same k-points, another state, with opposed spins and no net moment, has a gap that is 0.12 eV wider."]}, "run_times": {"this_property": ["HSE06 single point with band energies (10 atoms, 50 k-points, bands at 2 k-points, spin-polarised): 2.1 min on 16 vCPUs (Intel Xeon).", "PBEsol+U single point (10 atoms, 16 k-points, spin-polarised): 10 s on 4 vCPUs (Intel Xeon).", "PBEsol+U search for the lowest filling of the orbitals (10 atoms, 16 k-points, spin-polarised, light settings): 30 s on 4 vCPUs (Intel Xeon).", "PBEsol+U single point (10 atoms, 16 k-points, spin-polarised): 10 s on 4 vCPUs (Intel Xeon).", "HSE06 single point with band energies (10 atoms, 50 k-points, bands at 2 k-points, spin-polarised): 59 s on 16 vCPUs (Intel Xeon).", "Together these used 52 vCPU-minutes."]}}